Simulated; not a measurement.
{"series": "4 layers of GaS", "what_changes": "the stacking", "about": "These values are gathered from the members' own records, and the series may have further members that aren't given here. A pair of members is compared in the methods that have both. The methods disagree on it if two put it in opposite orders, each by more than any stated margin, and it's otherwise too close to tell if one is within that margin. Signs are counted likewise. A percentage is null where the mean size is within the margin. Agreement between methods doesn't show that they're right.", "quantities": [{"quantity": "the potential's step, in mV", "methods_and_checks": ["Plane-wave PAW DFT in VASP, for free-standing layers with static nuclei, each in its method's own structure. Any values in HSE06 or the RPA are instead single points on the r²SCAN+rVV10 structures. Each layer's type of structure is assumed, and it may never have been made in that form. A stacking's letters are its planes' sites from the bottom, with capitals for the anions and a space between layers. A step is the electrostatic potential in the vacuum above less that below. r²SCAN+rVV10's steps are 10% off measured ones in bilayers and 20% in thicker stacks, for BN and dichalcogenides. It puts MoS₂'s above those of WS₂, MoSe₂ and WSe₂, where the one study of all four puts it lowest. Binding energies and gaps weren't checked against measurements. "], "members": [{"member": "AbbA BaaB AbbA BaaB", "r²SCAN+rVV10": 0.0, "LDA": 0.0, "HSE06-D3(BJ)": 0.0}, {"member": "AbbA BaaB AccA CaaC", "r²SCAN+rVV10": -10.2, "LDA": -23.0, "HSE06-D3(BJ)": -6.9}, {"member": "AbbA BccB AbbA BaaB", "r²SCAN+rVV10": 0.5, "LDA": 0.0, "HSE06-D3(BJ)": 0.5}, {"member": "AbbA BccB AbbA BccB", "r²SCAN+rVV10": -10.1, "LDA": -22.8, "HSE06-D3(BJ)": -6.9}, {"member": "AbbA BccB CaaC AbbA", "r²SCAN+rVV10": -30.8, "LDA": -69.4, "HSE06-D3(BJ)": -20.9}, {"member": "AbbA BccB CaaC AccA", "r²SCAN+rVV10": -20.8, "LDA": -46.6, "HSE06-D3(BJ)": -14.1}, {"member": "AbbA BccB CaaC BccB", "r²SCAN+rVV10": -10.4, "LDA": -23.3, "HSE06-D3(BJ)": -7.0}, {"member": "AbbA BccB CbbC AccA", "r²SCAN+rVV10": 0.0, "LDA": 0.0, "HSE06-D3(BJ)": 0.0}, {"member": "AbbA BccB CbbC BaaB", "r²SCAN+rVV10": -20.3, "LDA": -46.1, "HSE06-D3(BJ)": -13.7}, {"member": "AbbA BccB CbbC BccB", "r²SCAN+rVV10": -10.7, "LDA": -22.9, "HSE06-D3(BJ)": -7.3}, {"member": "AbbA CaaC AbbA BaaB", "r²SCAN+rVV10": -0.5, "LDA": -0.4, "HSE06-D3(BJ)": -0.4}, {"member": "AbbA CaaC AbbA BccB", "r²SCAN+rVV10": -10.3, "LDA": -23.3, "HSE06-D3(BJ)": -6.9}, {"member": "AbbA CaaC AccA CaaC", "r²SCAN+rVV10": 9.8, "LDA": 23.2, "HSE06-D3(BJ)": 6.5}, {"member": "AbbA CaaC AccA CbbC", "r²SCAN+rVV10": 0.0, "LDA": 0.0, "HSE06-D3(BJ)": 0.0}, {"member": "AbbA CaaC BccB CbbC", "r²SCAN+rVV10": 20.8, "LDA": 46.2, "HSE06-D3(BJ)": 14.2}], "agreement": {"margin": 2.0, "all methods": {"on_each_member's_sign": {"agree": 10, "disagree": 0, "too_close_to_tell": 5}, "on_each_pair's_order": {"agree": 84, "disagree": 0, "too_close_to_tell": 21}}, "LDA against r²SCAN+rVV10": {"on_each_member's_sign": {"agree": 10, "disagree": 0, "too_close_to_tell": 5}, "on_each_pair's_order": {"agree": 84, "disagree": 0, "too_close_to_tell": 21}, "mean_difference": -7.69, "mean_absolute_difference_as_percent_of_the_mean_size": 124.5, "mean_absolute_difference_in_changes_between_members_as_percent_of_their_mean_size": 125.0}, "HSE06-D3(BJ) against r²SCAN+rVV10": {"on_each_member's_sign": {"agree": 10, "disagree": 0, "too_close_to_tell": 5}, "on_each_pair's_order": {"agree": 84, "disagree": 0, "too_close_to_tell": 21}, "mean_difference": 2.01, "mean_absolute_difference_as_percent_of_the_mean_size": 32.2, "mean_absolute_difference_in_changes_between_members_as_percent_of_their_mean_size": 32.2}}}, {"quantity": "the binding energy per interface, in meV/Å²"}, {"quantity": "the gap, in eV", "methods_and_checks": ["Plane-wave PAW DFT in VASP, for free-standing layers with static nuclei, each in its method's own structure. Any values in HSE06 or the RPA are instead single points on the r²SCAN+rVV10 structures. Each layer's type of structure is assumed, and it may never have been made in that form. A stacking's letters are its planes' sites from the bottom, with capitals for the anions and a space between layers. A step is the electrostatic potential in the vacuum above less that below. r²SCAN+rVV10's steps are 10% off measured ones in bilayers and 20% in thicker stacks, for BN and dichalcogenides. It puts MoS₂'s above those of WS₂, MoSe₂ and WSe₂, where the one study of all four puts it lowest. Binding energies and gaps weren't checked against measurements. "], "members": [{"member": "AbbA BaaB AbbA BaaB", "r²SCAN+rVV10": 2.064, "LDA": 1.615, "HSE06": 2.53}, {"member": "AbbA BaaB AccA CaaC", "r²SCAN+rVV10": 2.079, "LDA": 1.616, "HSE06": 2.548}, {"member": "AbbA BccB AbbA BaaB", "r²SCAN+rVV10": 2.082, "LDA": 1.615, "HSE06": 2.555}, {"member": "AbbA BccB AbbA BccB", "r²SCAN+rVV10": 2.093, "LDA": 1.616, "HSE06": 2.571}, {"member": "AbbA BccB CaaC AbbA", "r²SCAN+rVV10": 2.074, "LDA": 1.595, "HSE06": 2.55}, {"member": "AbbA BccB CaaC AccA", "r²SCAN+rVV10": 2.075, "LDA": 1.604, "HSE06": 2.548}, {"member": "AbbA BccB CaaC BccB", "r²SCAN+rVV10": 2.084, "LDA": 1.607, "HSE06": 2.561}, {"member": "AbbA BccB CbbC AccA", "r²SCAN+rVV10": 2.071, "LDA": 1.61, "HSE06": 2.542}, {"member": "AbbA BccB CbbC BaaB", "r²SCAN+rVV10": 2.071, "LDA": 1.607, "HSE06": 2.543}, {"member": "AbbA BccB CbbC BccB", "r²SCAN+rVV10": 2.067, "LDA": 1.612, "HSE06": 2.535}, {"member": "AbbA CaaC AbbA BaaB", "r²SCAN+rVV10": 2.08, "LDA": 1.606, "HSE06": 2.552}, {"member": "AbbA CaaC AbbA BccB", "r²SCAN+rVV10": 2.079, "LDA": 1.601, "HSE06": 2.555}, {"member": "AbbA CaaC AccA CaaC", "r²SCAN+rVV10": 2.07, "LDA": 1.613, "HSE06": 2.538}, {"member": "AbbA CaaC AccA CbbC", "r²SCAN+rVV10": 2.076, "LDA": 1.607, "HSE06": 2.548}, {"member": "AbbA CaaC BccB CbbC", "r²SCAN+rVV10": 2.075, "LDA": 1.601, "HSE06": 2.548}], "agreement": {"margin": 0.01, "all methods": {"on_each_member's_sign": {"agree": 15, "disagree": 0}, "on_each_pair's_order": {"agree": 0, "disagree": 32, "too_close_to_tell": 73}}, "LDA against r²SCAN+rVV10": {"on_each_member's_sign": {"agree": 15, "disagree": 0}, "on_each_pair's_order": {"agree": 4, "disagree": 4, "too_close_to_tell": 97}, "mean_difference": -0.468, "mean_absolute_difference_as_percent_of_the_mean_size": 22.5, "mean_absolute_difference_in_changes_between_members_as_percent_of_their_mean_size": null}, "HSE06 against r²SCAN+rVV10": {"on_each_member's_sign": {"agree": 15, "disagree": 0}, "on_each_pair's_order": {"agree": 32, "disagree": 0, "too_close_to_tell": 73}, "mean_difference": 0.472, "mean_absolute_difference_as_percent_of_the_mean_size": 22.7, "mean_absolute_difference_in_changes_between_members_as_percent_of_their_mean_size": null}}}]}